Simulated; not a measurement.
{"material": "amorphous C₃₅H₃₄Si₃₁ at 2.326 g/cm³", "nominal_atomic_percent": {"C": 35.0, "H": 34.0, "Si": 31.0}, "how_its_cells_were_made": "Learned potentials (NEPs) cooled 6 melts of about 129 atoms (starting temperature 3500 to 4000 K) at 8.5 to 33 K/ps, at the stated density. Of several coolings of each, the amorphous one of lowest energy was annealed by the learned potential PET-MAD. The amorphous ones were 5 from the NEP fitted to PBEsol. VASP, in r²SCAN+rVV10 without spin, then relaxed each glass's atoms at 0 K. Springs hindered gas molecules from forming while it was hot. The density is an input. So fast a quench leaves far more dangling bonds than a real film has, and the composition may really crystallise or unmix.", "remarks": ["Some of these results are doubtful; see the notes after them."], "cell": "Number 4 of 5. One cell's values scatter about the glass's.", "atoms_in_the_cell": {"C": 46, "H": 44, "Si": 41}, "structure": {"method": "A learned potential's quench, last relaxed in r²SCAN+rVV10 by our DFT code.", "cubic_cell_side_angstrom": 10.767, "positions_angstrom": {"C": [[7.0, 7.33, 8.56], [8.62, 8.68, 1.94], [5.73, 2.98, 4.24], [1.82, 7.21, 6.18], [6.9, 3.66, 0.91], [10.05, 6.84, 7.54], [0.86, 3.26, 2.63], [4.48, 0.99, 9.82], [8.06, 9.18, 5.18], [4.64, 10.67, 4.4], [2.33, 8.38, 3.7], [8.27, 5.8, 2.99], [10.32, 5.19, 4.85], [3.95, 8.94, 9.86], [2.08, 0.49, 0.16], [4.33, 9.88, 1.82], [9.2, 2.34, 8.26], [3.88, 7.69, 8.9], [1.21, 1.31, 8.12], [1.22, 4.41, 7.33], [0.34, 10.09, 5.81], [3.97, 2.03, 2.03], [7.04, 9.99, 10.39], [9.34, 10.13, 8.07], [9.72, 0.18, 3.32], [10.19, 7.88, 4.31], [6.37, 7.36, 0.6], [1.21, 9.06, 8.62], [9.86, 0.51, 1.77], [6.86, 0.41, 2.71], [7.92, 3.86, 6.1], [1.75, 0.49, 3.18], [3.66, 5.63, 3.98], [0.05, 2.24, 5.47], [2.94, 3.28, 9.6], [8.88, 2.88, 3.27], [5.37, 1.68, 6.84], [5.89, 7.83, 3.33], [3.51, 6.99, 1.23], [3.15, 9.96, 7.0], [9.39, 7.74, 10.1], [0.37, 6.45, 1.89], [5.75, 9.64, 7.54], [8.11, 1.09, 5.67], [1.03, 8.93, 0.98], [9.73, 3.87, 0.81]], "H": [[7.36, 0.52, 6.22], [4.47, 5.24, 10.06], [4.53, 2.37, 6.94], [6.91, 4.32, 0.03], [5.09, 1.9, 9.77], [3.43, 10.2, 8.04], [0.15, 5.49, 9.77], [5.9, 3.67, 1.31], [4.32, 2.98, 1.62], [3.49, 3.46, 10.52], [5.92, 5.4, 5.22], [8.38, 10.21, 8.61], [2.24, 4.72, 7.57], [9.67, 7.64, 5.24], [5.78, 1.55, 7.85], [6.06, 7.62, 4.39], [7.9, 6.44, 5.63], [2.09, 5.95, 9.86], [8.16, 2.25, 8.6], [2.7, 2.4, 6.24], [9.08, 6.84, 7.04], [4.33, 7.87, 5.39], [9.6, 3.27, 8.66], [5.26, 6.87, 6.69], [3.61, 3.55, 8.78], [2.08, 3.93, 9.58], [7.03, 6.25, 8.76], [7.14, 2.65, 0.56], [9.39, 3.86, 10.55], [7.09, 9.67, 5.21], [2.87, 2.72, 4.33], [2.77, 5.15, 3.55], [5.59, 5.37, 2.19], [7.67, 7.54, 7.73], [6.84, 9.71, 7.43], [8.62, 5.1, 9.25], [7.91, 8.15, 5.46], [6.43, 3.48, 3.56], [0.71, 4.38, 8.3], [7.78, 4.42, 7.03], [10.24, 0.7, 10.24], [1.71, 4.54, 0.45], [6.08, 6.37, 0.24], [4.18, 4.18, 6.25]], "Si": [[1.34, 2.62, 6.77], [4.66, 6.43, 2.6], [5.41, 7.8, 7.82], [8.39, 5.25, 4.89], [0.9, 10.73, 1.5], [8.24, 1.18, 3.74], [8.31, 4.18, 2.03], [9.69, 6.12, 9.23], [10.1, 6.33, 3.39], [0.97, 8.48, 5.01], [9.13, 9.19, 3.62], [2.07, 9.49, 10.24], [5.24, 1.43, 3.3], [3.15, 10.01, 3.38], [0.48, 5.88, 6.42], [9.16, 2.46, 6.4], [7.51, 8.2, 10.13], [10.52, 3.49, 4.15], [1.89, 7.63, 2.0], [10.24, 0.91, 8.79], [4.65, 8.41, 0.73], [0.38, 0.6, 4.47], [7.94, 10.39, 1.2], [2.58, 1.49, 9.48], [10.23, 8.51, 8.56], [0.57, 4.65, 1.35], [4.72, 10.66, 6.3], [4.77, 4.49, 4.92], [9.23, 10.18, 6.25], [3.15, 7.18, 4.87], [10.18, 7.96, 0.98], [10.07, 2.38, 1.86], [6.64, 2.52, 5.77], [1.42, 10.44, 7.29], [2.55, 8.19, 7.63], [7.33, 7.32, 2.23], [3.48, 6.34, 10.18], [3.85, 0.63, 0.81], [5.67, 9.73, 3.13], [5.44, 10.22, 9.41], [2.38, 2.24, 3.0]]}}, "density": {"method": "It's an input.", "g_per_cm3": 2.33}, "pressure": {"method": "The static pressure at that density, in r²SCAN+rVV10 by our DFT code.", "known_error": "It was within 1.5 GPa of VASP's in 19 films. It depends on the quench, and isn't a prediction of a deposited film's stress.", "gpa": 0.8}, "thermal_conductivity": {"method": "Calculated by the harmonic theory of Allen and Feldman, in r²SCAN+rVV10 without spin, by our plane-wave PAW DFT code. That relaxed the cell's atoms again at its volume, to 0.003 eV/Å, and found its force constants by perturbation theory, at 500 eV and the k-point (¼, ¼, ¼). They were interpolated to 4×4×4 wavevectors, with the long-ranged forces of the Born charges. A mode's diffusivity sums its couplings to the others by the heat flux, and we gave that sum's delta function a Gaussian's standard deviation of 1.8 meV, which is four spacings of the lower half of the modes. The modes have Bose–Einstein statistics, and the structure is frozen at every temperature. Anharmonicity, the long free paths of sound waves, any electrons' heat and a film's interfaces are left out.", "known_error": "It failed its check, and can read far too low. For 17 films of silicon nitride, silicon and carbon at room temperature, it gave a median 0.7 of the measured value, and 0.4 to 1.0 for eight in ten. It told them apart no better than one constant does. Hydrogenated silicon came out at a third of the measured value, and a bulk diamond-like carbon at under a tenth. Three carbon films read 0.8 to 1.5 at room temperature, and 0.4 to 0.9 at 100 K.", "cautions": ["Some of these results are doubtful; see the notes after them."], "at_300_k_w_per_m_k": 0.926, "along_x_y_and_z_at_300_k_w_per_m_k": [0.935, 0.932, 0.912], "by_temperature_w_per_m_k": {"100 K": 0.372, "150 K": 0.576, "200 K": 0.728, "250 K": 0.841, "300 K": 0.926, "400 K": 1.04, "500 K": 1.11, "600 K": 1.15}, "notes_on_the_results": {"cautions": ["In this cell, halving or doubling the Gaussian changes the value at 100 K by 16%."]}}, "dielectric_response": {"method": "Perturbation theory in r²SCAN+rVV10 by our DFT code, on a shifted 2×2×2 mesh, with the ions' part from the harmonic modes at Γ. One soft mode can dominate that part in a cell.", "known_error": "These weren't checked against measurements, and defect levels in a quenched cell's gap can inflate them. In 16 cells the electronic constant was a median 7% above that of a method in VASP, and the static one 11%.", "electronic_dielectric_constant": 5.31, "static_dielectric_constant": 7.85, "mean_born_charges_e": {"C": -2.09, "H": -0.12, "Si": 2.47}}, "notes_on_the_results": {"remarks": ["1 of the 6 melts ended with crystallites or stacked layers, and is left out."]}, "run_times": ["r²SCAN+rVV10 relaxation, perturbation theory with a field and Allen–Feldman sums in our DFT code (131 atoms): 754 s on 16 vCPUs (AMD EPYC)."]}